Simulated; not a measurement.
{"formula": "RaFeF6", "space_group": "C2/m", "property": "band gap", "method": {"name": "HSE06, without phonons or spin–orbit coupling, but for the values that name the coupling", "program": "dft", "known_error": "In our tests on 44 magnetic insulators of 3d metals, HSE06 missed the measured gap, mostly an edge of absorption, by 0.7 eV on average, and was usually too wide."}, "notes": ["The least direct gap is taken within one spin.", "HSE06 can hold up moments and open a false gap in a compound that is really a metal, as many with one d electron or a mixed valence are.", "That is with the moments along c, and is only an estimate, since a magnet's band edges may be other states in the two methods.", "Coordinates of k are in the reciprocal axes of the conventional cell.", "The remaining notes are on the crystal's structure and ground state.", "Nearly all the compounds of Ra from which the hull is built are copies of like elements' compounds, so a missing competing phase is likelier than usual.", "r²SCAN+U can choose the wrong magnetic order, or give one to a crystal that really has none.", "With a U, an order of the d orbitals can distort a crystal far more than it really does."], "caution": "The crystal's structure or ground state is in some doubt; see the notes after the results.", "structure": {"cell": {"a": 6.338, "b": 7.364, "c": 5.201, "beta": 102.37}, "sites": [["Ra", "2a", 0, 0, 0], ["Fe", "2d", 0, 0.5, 0.5], ["F", "4i", 0.2387, 0, 0.5665], ["F", "8j", 0.096, 0.3243, 0.7619]], "relaxed_in": "r²SCAN+U (U = 2.5 eV on Fe)", "starting_structure": "a guess, made by putting other elements into another crystal's structure, with its cell estimated from like compounds, by learned potentials and a fit to DFT's volumes"}, "values": {"band_gap_eV": 1.93, "gap_type": "indirect", "valence_top_at": "zone-boundary point k = (0, 0, 0.5)", "conduction_bottom_at": "zone-boundary point k = (0, 1, 0)", "least_direct_gap_eV": 2.03, "least_direct_gap_at": "zone-boundary point k = (0, 1, 0)", "band_gap_with_spin_orbit_eV": 1.92, "sizes_of_the_largest_moments_within_atomic_spheres_μB": {"Fe": 3.26}}, "ground_state": {"method": "r²SCAN+U", "program": "dft", "energy_above_hull_meV_per_atom": 0, "band_gap_eV": 0.47, "band_gap_with_spin_orbit_eV": 0.47, "magnetic_order": "ferromagnetic", "kind_of_order_is_decided_in_this_method": false}, "notes_on_the_results": {"notes": ["Both edges belong to the majority spin.", "The gap with spin–orbit coupling is HSE06's, less the 0.01 eV that the coupling takes from the gap in r²SCAN+U on this structure.", "The remaining notes are on the crystal's structure and ground state.", "The crystal's relaxation began in space group R-3m with 8 atoms in the primitive cell, and didn't keep that symmetry.", "The magnetic order is undecided, since the lowest states are too close to rank with confidence."]}, "run_times": {"this_property": ["HSE06 single point with band energies (8 atoms, 75 k-points, bands at 5 k-points, spin-polarised): 40 s on 16 vCPUs (Intel Xeon)."]}}